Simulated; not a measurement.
{"formula": "CaScPd2", "space_group": "P4/mmm", "property": "Bader charges", "method": {"name": "r²SCAN, with Bader's analysis of the density", "program": "our DFT code", "known_error": "In our tests on over 100 crystals, our DFT code's and VASP's mean charges of an element differed by 0.01 e in the median, and by about 0.3 e at most, in perchlorates, where our DFT code's match a calculation with all the electrons."}, "notes": ["A Bader charge is not an oxidation state: in a salt it's usually smaller, and in an alloy it also counts how the atoms share the space.", "Our own script averages the atoms' charges, and gives any maximum of the density on a bond between two like atoms of a non-metal or metalloid to those atoms.", "Electrons between the atoms, as in an electride, count as an atom's unless the density has a maximum there."], "values": {"mean_charges_e": {"Ca": 1.32, "Sc": 1.61, "Pd": -1.46}, "mean_basin_volumes_Å3": {"Ca": 13.8, "Sc": 10.8, "Pd": 27.1}}, "structure": {"cell": {"a": 3.358, "c": 7.001}, "sites": [["Ca", "1a", 0, 0, 0], ["Sc", "1b", 0, 0, 0.5], ["Pd", "2h", 0.5, 0.5, 0.2863]], "relaxed_in": "r²SCAN", "starting_structure": "a calculated one from the Alexandria database"}, "ground_state": {"method": "r²SCAN", "program": "our DFT code", "energy_above_hull_meV_per_atom": 0, "magnetic_order": "none"}, "run_times": {"this_property": ["Our DFT code, r²SCAN single point with Bader charges (4 atoms, 2,700 k-points): 20 s on 4 vCPUs (AMD EPYC)."]}}